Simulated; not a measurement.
{"formula": "LaOCl", "space_group": "P4/nmm", "property": "an insulator's quasiparticle gap, as photoemission measures it", "method": {"name": "G₀W₀, starting from the crystal as relaxed in r²SCAN", "program": "dft", "settings": {"start": "r²SCAN"}, "as_run": ["G₀W₀ from r²SCAN, by the DFT code, on the structure that r²SCAN relaxed in the DFT code, with the screening's full dependence on frequency and without spin–orbit coupling or phonons. G₀W₀'s gap includes the effect of the self-energy's off-diagonal terms."], "by_quantity": ["band gap, least direct gap: G₀W₀ from r²SCAN"], "in_general": "One step of many-body perturbation theory corrects a starting functional's band edges for screened exchange and correlation. Excitons, phonons and spin–orbit coupling, which usually lower absorption edges, are left out. Started from r²SCAN it averaged 0.1 eV above 24 simple solids' measured gaps, and started from HSE06 0.3, scattering by 0.2. Those tests extrapolated the basis, where this calculation takes the DFT code's correction for it, and their errors needn't hold where compact d or f levels form a band edge. None of these tests had the self-energy's off-diagonal terms. The DFT code calculates the quasiparticle levels. Our own scripts extrapolate them in k-points, apply the DFT code's correction for the incomplete basis and the effect of its off-diagonal terms, interpolate the corrections onto the crystal's denser bands, and for heavy atoms may estimate spin–orbit coupling from its effect in r²SCAN."}, "caution": "Some of these results are doubtful; see the notes after them.", "values": {"band_gap_by_G₀W₀_from_r²SCAN_in_eV": 6.44, "least_direct_gap_by_G₀W₀_from_r²SCAN_in_eV": 6.49, "excess_of_the_least_direct_gap_over_the_band_gap_by_G₀W₀_from_r²SCAN_in_eV": 0.05}, "structure": {"origin_choice": 2, "cell": {"a": 4.119, "c": 6.947}, "sites": [["La", "2c", 0.25, 0.25, 0.1744], ["O", "2a", 0.75, 0.25, 0], ["Cl", "2c", 0.25, 0.25, 0.6317]], "relaxed_in": "r²SCAN", "starting_structure": "a measured one from the Crystallography Open Database"}, "notes_on_the_results": {"notes": ["G₀W₀ from r²SCAN, by the DFT code, on the structure that r²SCAN relaxed in the DFT code, with the screening's full dependence on frequency and without spin–orbit coupling or phonons. G₀W₀'s gap includes the effect of the self-energy's off-diagonal terms.", "Band gap by G₀W₀: 6.44 eV, indirect, from a point near k = (0.14, 0.14, 0) to Γ. The least direct gap is 6.49 eV, at Γ. Other k-points, in another valley or along a flat band, lie so near an edge in energy that whether the gap is direct is too close to tell. Taken at face value, the valence band is 0.01 eV lower at a point near k = (0.23, 0, 0.5) than at a point near k = (0.14, 0.14, 0). In r²SCAN the valence-band top is at Γ, where G₀W₀'s band is too near its own top to tell which is higher. Here k is in the reciprocal axes of the conventional cell.", "In r²SCAN, G₀W₀'s two edge states lie 4.58 eV apart. With bare exact exchange in place of r²SCAN's exchange and correlation they would lie 16.1 eV apart, so screening and the bands' mixing together take back 9.7 eV. The quasiparticles' weights Z are 0.77 at the top and 0.81 at the bottom.", "Convergence: 64 k-points, with the screening and the empty bands cut off at 100 eV, give an unconverged 6.79 eV between the two states that form the edges once the basis is corrected, but before the bands mix. Extrapolating the mesh, from 32 and 64 points, changes that by −0.01 eV. The DFT code's own correction for the incomplete basis, taken from two further runs on that finer mesh, one without it and one with it and with the program's own choice of bands and screening cutoff, changes it by +0.09 eV. The self-energy's off-diagonal terms, which let the bands mix, are from one more run on that mesh, with more bands, and change the gap by −0.43 eV. An edge lies between the mesh's points, where the correction is interpolated. The numerical error is about ±0.26 eV, mostly from the basis. That error's share from the basis isn't measured for this crystal, but is taken as 40% of the correction, and at least 0.25 eV. That of the mixing is taken as 1% of the gap.", "r²SCAN can mix the empty f levels of La with the d levels, which the off-diagonal terms can undo. The weights Z, the gaps between the same states and any remark on the bands' order are for the states before they mix. The compact f levels of La converge very slowly with the basis in GW, so where they form a band edge, the gap rests on the DFT code's correction for that basis, and may be off by a few tenths of an eV. Spin–orbit coupling narrows r²SCAN's gap by 0.04 eV.", "The self-energy's off-diagonal terms, which G₀W₀ usually leaves out, are included here."], "on_the_method": {"caveats": ["r²SCAN can mix the empty f levels of La with the d levels, which the off-diagonal terms can undo. The weights Z, the gaps between the same states and any remark on the bands' order are for the states before they mix. The compact f levels of La converge very slowly with the basis in GW, so where they form a band edge, the gap rests on the DFT code's correction for that basis, and may be off by a few tenths of an eV.", "The self-energy's off-diagonal terms, which G₀W₀ usually leaves out, are included here.", "An edge lies between the mesh's points, where the correction is interpolated. The numerical error is about ±0.26 eV, mostly from the basis. That error's share from the basis isn't measured for this crystal, but is taken as 40% of the correction, and at least 0.25 eV. That of the mixing is taken as 1% of the gap."], "uncertainty_of_the_calculation": {"band gap": "0.26 eV"}}}, "run_times": {"this_calculation": ["G₀W₀@r²SCAN quasiparticle energies with their ground state, 2 runs (6 atoms, 292 bands, 100 eV screening cutoff): 24 s (32 k-points) and 44 s (64 k-points) on 4 vCPUs (Intel Xeon).", "G₀W₀@r²SCAN quasiparticle energies without the basis correction, with their ground state (6 atoms, 64 k-points, 292 bands, 100 eV screening cutoff): 2.5 min on 4 vCPUs (Intel Xeon).", "G₀W₀@r²SCAN quasiparticle energies with the basis correction, with their ground state (6 atoms, 64 k-points, 216 bands, 100 eV screening cutoff): 2.5 min on 4 vCPUs (Intel Xeon).", "G₀W₀@r²SCAN quasiparticle energies with the basis correction and off-diagonal terms, with their ground state (6 atoms, 64 k-points, 257 bands, 100 eV screening cutoff): 2.6 min on 4 vCPUs (Intel Xeon).", "r²SCAN single point with band energies, 2 runs (6 atoms, 72 k-points): 3 s (bands at 11 k-points) and 7 s (bands at 1 k-point) on 4 vCPUs.", "r²SCAN+SOC single point with band energies (6 atoms, 72 k-points, with a search for the band edges over many further k-points): 12 s on 16 vCPUs (Intel Xeon).", "Together these used 38 vCPU-minutes."]}}